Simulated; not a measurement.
{"formula": "HfAuIn", "space_group": "F-43m", "property": "Seebeck coefficient against doping and temperature", "of": {"carriers": "holes"}, "method": {"name": "Boltzmann equation at a constant relaxation time, on HSE06's bands with spin–orbit coupling, as our own script fitted them to its levels and r²SCAN's", "program": "The DFT code and BoltzTraP2 26.3.1", "known_error": "In our tests on 16 doped crystals with gaps under 1 eV in r²SCAN, it missed 66 measured coefficients by 20 μV/K in the median, and nine in ten by under 70."}, "notes": ["BoltzTraP2 interpolated the bands from 122 k-points that symmetry leaves distinct, and misses further points near the edges by about 2 meV.", "In an intermetallic compound of a transition metal, HSE06 can make the gap far too wide.", "The undoped values hang on the gap, and the coefficient above all on the assumption that electrons and holes have the same relaxation time. At 300 K they hold only for a perfect crystal, since a real one's defects can outnumber so few carriers.", "Each mass is that of one parabolic band with as many holes and the same conductivity or Seebeck coefficient. Those are of the holes alone, and count the undoped crystal's own among them.", "While one sign of carrier conducts, the coefficient depends on how the relaxation time changes with energy, and not on its length. The second set of values has scattering in proportion to the density of states, which in doped crystals missed measurements by more, nearly always falling short, and sometimes had the wrong sign.", "The highest power factor is sought among the dopings of 10¹⁷ to 10²¹ per cm³ that give the coefficient the carriers' own sign, and leave the Fermi level within 0.5 eV of the gap.", "Doping only moves the Fermi level in the static crystal's bands, which is crude at 10²¹ per cm³. Phonon drag and polarons are left out, and whether the crystal can be so doped or so heated isn't calculated.", "The remaining notes are on the crystal's structure and ground state.", "In an intermetallic compound, boride, carbide or silicide of a transition metal, the gap in r²SCAN can be too wide as well as too narrow."], "caution": "Some of these results are doubtful; see the notes after them.", "values": {"net_doping_per_cm3": [1e+18, 1e+19, 1e+20, 1e+21], "seebeck_coefficient_microvolt_per_K": {"300 K": [571, 373, 183, 49], "600 K": [29, 432, 261, 94], "900 K": [-169, 35, 295, 132]}, "seebeck_coefficient_with_scattering_by_density_of_states_microvolt_per_K": {"300 K": [537, 340, 152, 30], "600 K": [-217, 365, 222, 58], "900 K": [-268, -144, 232, 84]}, "conductivity_over_relaxation_time_1e18_per_ohm_m_s": {"300 K": [0.026, 0.26, 2.6, 25], "600 K": [0.071, 0.26, 2.6, 24], "900 K": [0.7, 0.64, 2.5, 23]}, "undoped_seebeck_coefficient_microvolt_per_K": {"300 K": -472, "600 K": -258, "900 K": -189}, "undoped_seebeck_coefficient_with_scattering_by_density_of_states_microvolt_per_K": {"300 K": -738, "600 K": -389, "900 K": -276}, "undoped_conductivity_over_relaxation_time_1e18_per_ohm_m_s": {"300 K": 0.00022, "600 K": 0.08, "900 K": 0.72}, "undoped_carriers_of_each_sign_per_cm3": {"300 K": 2100000000000000.0, "600 K": 8.2e+17, "900 K": 7.8e+18}, "fermi_level_below_the_valence_band_top_eV": {"300 K": [-0.11, -0.05, 0.02, 0.2], "600 K": [-0.25, -0.15, -0.02, 0.18], "900 K": [-0.29, -0.25, -0.09, 0.16]}, "conductivity_mass_in_electron_masses": {"300 K": [1.1, 1.1, 1.1, 1.1], "600 K": [1.1, 1.1, 1.1, 1.2], "900 K": [1.1, 1.1, 1.1, 1.2]}, "seebeck_mass_in_electron_masses": {"300 K": [1.8, 1.8, 1.8, 1.7], "600 K": [1.7, 1.7, 1.7, 1.7], "900 K": [1.7, 1.7, 1.7, 1.7]}, "highest_power_factor_over_relaxation_time_1e10_W_per_m_K2_s": {"300 K": 9.2, "600 K": 23, "900 K": 41}, "doping_at_that_power_factor_per_cm3": {"300 K": 2e+20, "600 K": 5e+20, "900 K": 9e+20}, "seebeck_coefficient_at_that_power_factor_microvolt_per_K": {"300 K": 143, "600 K": 142, "900 K": 142}, "gap_of_these_bands_eV": 0.51}, "structure": {"cell": {"a": 6.43}, "sites": [["Hf", "4a", 0, 0, 0], ["Au", "4c", 0.25, 0.25, 0.25], ["In", "4b", 0.5, 0.5, 0.5]], "relaxed_in": "r²SCAN", "starting_structure": "a calculated one from the Alexandria database"}, "ground_state": {"method": "r²SCAN", "program": "dft", "energy_above_hull_meV_per_atom": 0, "magnetic_order": "none"}, "notes_on_the_results": {"notes": ["The bands are r²SCAN's, corrected by a fit to HSE06's own levels at 48 k-points. Near the edges the fit misses a point that is left out of it by about 1 meV, on average.", "The bands have a gap of 0.51 eV, against a gap of 0.42 eV in r²SCAN with spin–orbit coupling.", "Within 0.3 eV of their top, the valence bands have maxima at a point near k = (0.05, 0.05, 0.05) (one valley, in one spin–orbit branch) and at Γ (one valley, shared by 3 bands of one spin, 0.01 eV lower). Here k is in the reciprocal axes of the conventional cell. Valleys with a barrier of under 15 meV between them count as one. Where the coupling parts the spins, a valley that is named for a point may lie beside it.", "The undoped crystal's own electrons and holes change the coefficient by 10 μV/K or more up to 10¹⁹ per cm³ at 600 K and up to 10²⁰ at 900 K, and the second set's often at heavier doping and lower temperature too. Those values, of which some even have their sign reversed, hang on the gap, and on giving electrons and holes the same relaxation time."]}, "run_times": {"this_property": ["r²SCAN+SOC single point with band energies, 4 runs (3 atoms, 7×7×7 k-mesh): from 11 s (bands at 10 k-points) to 38 s (bands at 57 k-points) on 4 vCPUs, summing to 91 s.", "Gaussian-process model of a hybrid's correction to the bands, 3 runs: 1 to 3 s each on 4 vCPUs (Intel Xeon), summing to 5 s.", "HSE06+SOC single point with band energies, 2 runs (3 atoms, 5×5×5 k-mesh, light settings): 35 s (bands at 21 k-points) and 37 s (bands at 17 k-points) on 16 vCPUs (AMD EPYC).", "BoltzTraP2, band interpolation and Boltzmann transport (3 atoms, 8 bands, 122 irreducible k-points): 11 s on 4 vCPUs (Intel Xeon).", "BoltzTraP2, band interpolation and search for valleys (3 atoms, 8 bands, 122 irreducible k-points): 6 s on 4 vCPUs (Intel Xeon).", "Together these used 27 vCPU-minutes."]}}